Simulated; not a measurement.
{"formula": "MgCd2Se2S", "space_group": "Cmc2_1", "property": "dielectric response", "method": {"name": "r²SCAN perturbation theory for the field, and r²SCAN+rVV10 finite displacements for the vibrations, at 0 K", "program": "dft", "known_error": "In our tests against measurements, in r²SCAN, electronic permittivities of main-group and closed-shell compounds were typically 4% too high (65 crystals), and static ones under 20 were 4% off (85, mostly measured at room temperature)."}, "notes": ["The indices and the reflectance, at normal incidence, hold well below the gap and above the vibrations, and the polarisability is by Clausius and Mossotti's relation. A single permittivity is a mean over directions, and the single index and the reflectance follow from the mean electronic permittivity. The principal indices are listed lowest first, and the birefringence is their spread.", "Tensors have x along a and y in the plane of a and b, and a Born tensor is that of the atom at its site's listed position, with a row for each direction of the field.", "The listed frequencies are harmonic, at Γ and transverse, with each degenerate set given once. Stability away from Γ wasn't calculated.", "The static permittivity is for a cell that keeps its shape, so it leaves out any part from a piezoelectric strain.", "The remaining notes are on the crystal's structure and ground state.", "The gap in r²SCAN+rVV10 is typically 20 to 30% too narrow, by our tests."], "values": {"static_permittivity": 8.31, "electronic_permittivity": 5.25, "ionic_permittivity": 3.06, "refractive_index": 2.29, "principal_refractive_indices": [2.286, 2.286, 2.303], "birefringence": 0.018, "reflectance_below_the_gap": 0.154, "electronic_polarisability_Å3_per_formula_unit": 22.1, "static_permittivity_tensor": [[8.09, 0, 0], [0, 8.12, 0], [0, 0, 8.73]], "electronic_permittivity_tensor": [[5.22, 0, 0], [0, 5.23, 0], [0, 0, 5.31]], "born_charges_e": [{"site": "Mg", "mean": 1.94, "tensor": [[1.97, 0, 0], [0, 1.95, 0.11], [0, -0.18, 1.91]]}, {"site": "Cd", "mean": 2.15, "tensor": [[2.1, 0.14, 0.09], [-0.17, 2.1, 0.04], [-0.15, -0.09, 2.24]]}, {"site": "Se", "mean": -2.01, "tensor": [[-1.95, -0.05, 0.01], [0.08, -1.99, 0.01], [-0.01, -0.01, -2.1]]}, {"site": "S", "mean": -2.21, "tensor": [[-2.28, 0, 0], [0, -2.18, -0.04], [0, -0.02, -2.19]]}], "infrared_active_frequencies_cm-1": [39, 56, 69, 73, 78, 79, 112, 142, 148, 151, 170, 173, 177, 179, 185, 186, 206, 230, 243, 264, 278, 305, 330, 339, 352], "permittivity_that_each_adds": [0.0, 0.0, 0.03, 0.04, 0.01, 0.03, 0.17, 0.1, 0.09, 0.15, 0.27, 0.55, 0.08, 0.37, 0.01, 0.02, 0.0, 0.05, 0.0, 0.12, 0.43, 0.12, 0.12, 0.15, 0.16], "other_optical_frequencies_cm-1": [40, 58, 71, 142, 175, 181, 257, 280], "highest_polar_longitudinal_frequency_cm-1": 373}, "structure": {"cell": {"a": 12.679, "b": 7.286, "c": 6.844}, "sites": [["Mg", "4a", 0, 0.153, 0], ["Cd", "8b", 0.1608, 0.3266, 0.4818], ["Se", "8b", 0.1607, 0.327, 0.869], ["S", "4a", 0, 0.1538, 0.3571]], "relaxed_in": "r²SCAN+rVV10", "starting_structure": "a calculated one from the Alexandria database"}, "ground_state": {"method": "r²SCAN+rVV10", "program": "dft", "energy_above_hull_meV_per_atom": 42, "magnetic_order": "none"}, "notes_on_the_results": {"notes": ["Of the 3.06 that the ions add to the mean permittivity, 0.55 comes from the vibration at 173 cm⁻¹ (kinetic energy 65% Se and 29% Cd), 0.43 from that at 278 cm⁻¹ (77% Mg and 15% Se) and 0.37 from that at 179 cm⁻¹ (68% Se and 27% Cd). The lowest vibration that adds 0.1 or more is at 112 cm⁻¹ (41% S, 37% Mg and 22% Cd), and adds 0.17. The polar vibrations' mean frequency, weighted by what each adds and taken over inverse squares, is 182 cm⁻¹. That leaves out those under 79 cm⁻¹, which together add only 0.09.", "The lowest optical vibration's kinetic energy is 62% Cd and 32% Se, and the highest one's 52% Mg and 48% S."]}, "run_times": {"this_property": ["r²SCAN+rVV10 finite-difference Γ-point phonons with their ground state (12 atoms, 60 k-points): 2.2 min on 16 vCPUs (AMD EPYC).", "r²SCAN DFPT permittivity and Born charges with their ground state (12 atoms, 60 k-points, 5×5×5 k-mesh for the density and further k-points of its own for the field's response): 70 s on 16 vCPUs (AMD EPYC).", "Together these used 54 vCPU-minutes."]}}